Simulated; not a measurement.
{"formula": "GaHfF5", "space_group": "C2/c", "property": "band gap under pressure", "method": {"name": "r²SCAN, from cells of slightly less and more volume with the shape and atoms relaxed, at 0 K", "program": "dft", "known_error": "In our tests of r²SCAN on nine mostly stiff crystals without moments, the gap's dE/d ln V was on average 1.0 eV from the measured one and its dE/dP 7 meV per GPa, though a soft crystal's error per GPa can be many times that."}, "notes": ["The slopes leave out spin–orbit coupling, which can change them.", "The remaining notes are on the crystal's structure and ground state.", "The gap of a halide in r²SCAN is typically 25 to 35% too narrow, by our tests."], "caution": "Some of these results are doubtful; see the notes after them.", "values": {"gap_slope_with_pressure_meV_per_GPa": null, "gap_slope_with_log_volume_eV": null, "least_direct_gap_slope_with_log_volume_eV": -1.87, "hydrostatic_bulk_modulus_GPa": 8.6}, "structure": {"cell": {"a": 8.236, "b": 7.667, "c": 7.874, "beta": 101.73}, "sites": [["Ga", "4e", 0, 0.4652, 0.25], ["Hf", "4a", 0, 0, 0], ["F", "4e", 0, 0.9165, 0.25], ["F", "8f", 0.0661, 0.2351, 0.0988], ["F", "8f", 0.235, 0.0642, 0.5301]], "relaxed_in": "r²SCAN", "starting_structure": "a calculated one from the Alexandria database"}, "ground_state": {"method": "r²SCAN", "program": "dft", "energy_above_hull_meV_per_atom": 158, "band_gap_eV": 4.51, "band_gap_with_spin_orbit_eV": 4.43, "magnetic_order": "none"}, "notes_on_the_results": {"notes": ["With 2% less and more volume (steps of 0.02 in ln V), and the shape and atoms relaxed, the pressure changes by +0.19 and −0.16 GPa, which is a bulk modulus of 8.6 GPa. Each 1% of volume changes a by 0.97%, b by 0.11% and c by 0.12%, and the angles too.", "The r²SCAN gap changes by +11 meV when squeezed and by −41 meV when stretched. Those make no single slope, as the bottom of the conduction bands moves to another k-point when squeezed. The squeezed side alone gives a dE/d ln V of −0.55 eV and the stretched side −2.07, and neither counts as a result.", "The least direct gap changes by +34 meV when squeezed and by −41 meV when stretched, so its dE/d ln V is −1.87 eV and its dE/dP is 216.5 meV per GPa.", "A small strain leads to a lower energy, so the structure may be unstable, and these results are for it with its symmetry kept.", "The remaining notes are on the crystal's structure and ground state.", "The crystal's relaxation moved far from the starting structure."]}, "run_times": {"this_property": ["r²SCAN relaxation in a fixed cell, 7 runs (14 atoms, 192 k-points): from 11 s (2 steps) to 28 s (5 steps) on 16 vCPUs (AMD EPYC), summing to 2.2 min.", "r²SCAN single point with band energies (14 atoms, 45 k-points, bands at 52 k-points): 17 s on 4 vCPUs (AMD EPYC).", "r²SCAN single point with band energies, 2 runs (14 atoms, 45 k-points, bands at 58 k-points): 7 to 8 s each on 16 vCPUs (AMD EPYC).", "Together these used 40 vCPU-minutes."]}}